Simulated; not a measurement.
{"formula": "NH4BF4", "space_group": "Pnma", "property": "Bader charges", "method": {"name": "r²SCAN+rVV10, with Bader's analysis of the density", "program": "our DFT code", "known_error": "In our tests on over 100 crystals, our DFT code's and VASP's mean charges of an element differed by 0.01 e in the median, and by about 0.3 e at most, in perchlorates, where our DFT code's match a calculation with all the electrons."}, "notes": ["A Bader charge is not an oxidation state: in a salt it's usually smaller, and in an alloy it also counts how the atoms share the space.", "Our own script averages the atoms' charges, and gives any maximum of the density on a bond between two like atoms of a non-metal or metalloid to those atoms.", "The remaining notes are on the crystal's structure and ground state.", "In a crystal of molecules, the gap in r²SCAN+rVV10 was typically 35 to 45% narrower than by G₀W₀ in our tests."], "caution": "The crystal's structure or ground state is in some doubt; see the notes after the results.", "structure": {"cell": {"a": 8.275, "b": 5.895, "c": 6.916}, "sites": [["N", "4c", 0.1792, 0.25, 0.1826], ["H", "4c", 0.2149, 0.25, 0.3244], ["H", "4c", 0.2786, 0.25, 0.0952], ["H", "8d", 0.1106, 0.1091, 0.156], ["B", "4c", 0.089, 0.25, 0.6934], ["F", "4c", 0.2351, 0.25, 0.5897], ["F", "4c", 0.4592, 0.25, 0.936], ["F", "8d", 0.0829, 0.0565, 0.8113]], "relaxed_in": "r²SCAN+rVV10", "starting_structure": "a measured one from the Crystallography Open Database"}, "values": {"mean_charges_e": {"N": -1.14, "H": 0.51, "B": 2.52, "F": -0.86}, "mean_basin_volumes_Å3": {"N": 14.0, "H": 2.4, "B": 1.0, "F": 14.9}}, "ground_state": {"method": "r²SCAN+rVV10", "program": "our DFT code", "energy_above_hull_meV_per_atom": 0, "magnetic_order": "none"}, "notes_on_the_results": {"notes": ["The remaining notes are on the crystal's structure and ground state.", "The crystal's relaxation moved far from the starting structure.", "Its volume ends 10% smaller and its cell's a ends 9% shorter than in the measured structure from which it began. The calculation leaves out thermal and zero-point expansion."]}, "run_times": {"this_property": ["Our DFT code, r²SCAN+rVV10 single point with Bader charges (40 atoms, 120 k-points): 19 s on 16 vCPUs (AMD EPYC)."]}}